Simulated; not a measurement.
{"formula": "Sc3ZnN", "space_group": "Pm-3m", "property": "surface energy and work function", "of": {"face": "(1 0 0)", "terminations": ["Sc2N, with ScZn at 2.19 Å beneath it as cut", "ScZn, with Sc2N at 2.19 Å beneath it as cut"]}, "method": {"name": "r²SCAN on a slab", "program": "dft", "known_error": "In our r²SCAN tests, work functions were 0.2 eV too low on average and up to 0.7 (37 faces of 16 crystals), and five elements' mean surface energies within 21% of measurement; compounds' are untested."}, "notes": ["The surface stress is rough: in our test on one face of a metal, it went from 0.8 to 1.9 N/m with the mesh and the thickness.", "The cut breaks 20.8 Sc–Sc (3.10 Å), 20.8 Sc–Zn (3.10 Å) and 5.2 Sc–N (2.19 Å) bonds per nm², for the two new faces together.", "The slab's two sides differ, so its energy and stress are their means, and any pair of numbers is in the order of the terminations.", "The slab is bare and stoichiometric. A learned potential (PET-OMat) chose its cut and starting positions, from which r²SCAN relaxed it, with its middle held. A reconstruction may have been missed, and no other thickness was tried."], "caution": "The crystal's structure or ground state is in some doubt; see the notes after the results.", "structure": {"cell": {"a": 4.387}, "sites": [["Sc", "3c", 0, 0.5, 0.5], ["Zn", "1a", 0, 0, 0], ["N", "1b", 0.5, 0.5, 0.5]], "relaxed_in": "r²SCAN", "starting_structure": "a calculated one, made by putting other elements into a structure from the Materials Project or the Crystallography Open Database and relaxing it with the learned potential PET-OMat", "slab": {"atoms": 20, "thickness_A": 17.5, "surface_cell": {"a": 4.39, "b": 4.39, "gamma": 90.0}}}, "values": {"mean_surface_energy_J_per_m2": 1.46, "work_function_eV": [3.31, 2.88], "mean_tensile_surface_stress_averaged_over_directions_N_per_m": 0.8, "outer_atoms_move_out_from_slab_middle_A": [{"Sc": 0.01, "N": -0.03}, {"Sc": -0.08, "Zn": -0.39}]}, "ground_state": {"method": "r²SCAN", "program": "dft", "energy_above_hull_meV_per_atom": 11, "magnetic_order": "none"}, "notes_on_the_results": {"notes": ["The remaining notes are on the crystal's structure and ground state.", "The crystal lies 11 meV per atom above another structure of this formula, one from OQMD in space group R-3c."]}, "run_times": {"this_property": ["The learned potential PET-OMat, first guess at the structure, which DFT may not use (5 atoms): 8 s on 4 vCPUs (Intel Xeon).", "The learned potential PET-OMat, screening and relaxations of candidate slabs, 3 runs (at most 112 atoms): from 38 s (1 face) to 2.5 min (7 faces) on 16 vCPUs, summing to 4.2 min.", "r²SCAN relaxation in a fixed cell (20 atoms, 81 k-points, cell with vacuum, 5 steps): 1.8 min on 4 vCPUs (Intel Xeon Platinum 8488C).", "r²SCAN relaxation in a fixed cell, 3 runs (cell with vacuum): from 25 s (25 atoms, 54 k-points, 5 steps) to 3.3 min (60 atoms, 24 k-points, 8 steps) on 16 vCPUs, summing to 4.2 min.", "r²SCAN single point, 4 runs: from 22 s (5 atoms, 2,535 k-points) to 69 s (20 atoms, 169 k-points, cell with vacuum) on 4 vCPUs (Intel Xeon), summing to 3.0 min.", "r²SCAN single point, 4 runs: from 35 s (30 atoms, 81 k-points, cell with vacuum) to 2.4 min (60 atoms, 54 k-points, cell with vacuum) on 16 vCPUs (Intel Xeon), summing to 4.8 min.", "Together these used 3.8 vCPU-hours.", "These runs were for 4 cuts of its faces together."]}}